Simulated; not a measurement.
{"formula": "C5H5N3O", "space_group": "P2_1/c", "property": "relaxed structure and formation energy", "method": {"name": "r²SCAN+rVV10", "program": "dft", "known_error": "On molecular and organic crystals with hydrogen in our tests, none with a Hubbard U, it put 14 formation energies 0.1 eV per atom below their measured enthalpies, and made volumes 5% too small, on average. Its competing phases and elements may have used any of our builds. Put on one zero, their energies agreed within 0.13 meV per atom in nine of ten, but about one magnetic run in fifty ended in another state."}, "notes": ["The hull is built from a list of measured and predicted phases of these elements, in the same method. Most of those were relaxed by a learned potential and then loosely by DFT, which in a few left the potential's cell as it was.", "The formation energy leaves out zero-point energy, which matters with so much hydrogen, and in our tests those of compounds rich in N–H bonds lay 0.06 to 0.19 eV per atom below their measured enthalpies.", "The cohesive energy is relative to free atoms, and not to free molecules.", "An organic compound can lie far above the hull and still keep, since its bonds change only over high barriers.", "The groups are judged by their atoms' distances, and leave out bonds to metals.", "A label such as C1 counts that element's sites, in the structure's order.", "The formation energy is relative to graphite, H₂ molecules, O₂ molecules and N₂ molecules.", "In a crystal of molecules, the gap in r²SCAN+rVV10 was typically 35 to 45% narrower than by G₀W₀ in our tests."], "values": {"formation_energy_eV_per_atom": -0.175, "energy_above_hull_meV_per_atom": 195, "cohesive_energy_eV_per_atom": 4.99, "band_gap_eV": 3.01, "gap_is_direct": false, "least_direct_gap_eV": 3.05, "density_g_per_cm3": 1.61, "volume_Å3_per_atom": 9.07, "magnetic_order": "none", "covalent_groups_of_non_metals_per_formula_unit": {"C5H5N3O": 1}, "dimensions_of_bonding": 0, "is_polar": false, "nearest_neighbours_Å": {"H–N": 1.02, "C–H": 1.08, "C–O": 1.24, "C–N": 1.33}, "neighbours": {"C1 and C3": "1 H at 1.09 Å, 1 N at 1.33 Å and 1 C at 1.38 to 1.39 Å (N–C–C 122°)", "C2": "1 H at 1.08 Å and 2 C at 1.38 and 1.39 Å (C–C–C 117°)", "C4": "2 N at 1.33 Å (127° apart) and 1 C at 1.51 Å", "C5": "1 O at 1.24 Å, 1 N at 1.33 Å (O–C–N 124°) and 1 C at 1.51 Å", "H1, H2 and H3": "1 C at 1.08 to 1.09 Å", "H4 and H5": "1 N at 1.02 Å, facing 1 O at 1.88 to 1.94 Å (N–H···O 167 to 170°)", "O": "1 C at 1.24 Å", "N1 and N2": "2 C at 1.33 Å (116° apart)", "N3": "2 H at 1.02 Å (120° apart) and 1 C at 1.33 Å"}, "lowest_mixture_of_other_formulas": [{"formula": "NH4CH2O2N", "space_group": "Ibam", "share_of_atoms": 0.393, "formation_energy_eV_per_atom": -0.731, "structure_is_from": "the Materials Project"}, {"formula": "C3H6N6", "space_group": "P2_1/c", "share_of_atoms": 0.357, "formation_energy_eV_per_atom": -0.23}, {"formula": "C", "share_of_atoms": 0.25}], "energy_above_that_mixture_meV_per_atom": 195}, "measured": ["Measured at 291 K: a = 7.924 Å, b = 7.306 Å, c = 9.822 Å and β = 103.51° (Acta Crystallographica E, 2008; COD 2217222). The relaxed volume is 8.1% smaller. In the measured cell, the relaxed fractional coordinates put every atom but H within 0.15 Å of its measured place, and every H within 0.32 Å. A measured place of H is often rough, above all where it was found with X-rays, which hardly see H and put it too near the atom that it is bonded to.", "Measured: volume 9.77 Å³/atom (100 K, diffraction).", "Measured: volume 9.71 Å³/atom (10 K, diffraction).", "Measured: volume 9.66 Å³/atom (90 K, diffraction)."], "structure": {"cell": {"a": 7.522, "b": 7.194, "c": 9.584, "beta": 101.62}, "sites": [["C", "4e", 0.0656, 0.1298, 0.343], ["C", "4e", 0.1161, 0.269, 0.4434], ["C", "4e", 0.2432, 0.2226, 0.5641], ["C", "4e", 0.2646, 0.5671, 0.977], ["C", "4e", 0.3534, 0.7434, 0.4921], ["H", "4e", 0.0396, 0.6555, 0.2507], ["H", "4e", 0.0573, 0.0937, 0.9268], ["H", "4e", 0.288, 0.1772, 0.1486], ["H", "4e", 0.4031, 0.7612, 0.7104], ["H", "4e", 0.4987, 0.5691, 0.6366], ["O", "4e", 0.3575, 0.6487, 0.3844], ["N", "4e", 0.142, 0.5384, 0.8577], ["N", "4e", 0.3172, 0.0536, 0.5826], ["N", "4e", 0.426, 0.6898, 0.6237]], "relaxed_in": "r²SCAN+rVV10", "before_relaxation": {"source": "a measured one from the Crystallography Open Database", "space_group": "P2_1/c", "cell": {"a": 7.924, "b": 7.306, "c": 9.822, "beta": 103.51}, "sites": [["C", "4e", 0.0685, 0.1167, 0.3434], ["C", "4e", 0.1129, 0.2497, 0.4444], ["C", "4e", 0.2396, 0.2068, 0.5615], ["C", "4e", 0.2676, 0.5735, 0.9724], ["C", "4e", 0.357, 0.7413, 0.4867], ["H", "4e", 0.0193, 0.6412, 0.2355], ["H", "4e", 0.0595, 0.1362, 0.9341], ["H", "4e", 0.2721, 0.2056, 0.1314], ["H", "4e", 0.4051, 0.7477, 0.6957], ["H", "4e", 0.4961, 0.5783, 0.6325], ["O", "4e", 0.364, 0.6524, 0.3814], ["N", "4e", 0.1468, 0.5463, 0.8545], ["N", "4e", 0.318, 0.0431, 0.5783], ["N", "4e", 0.4247, 0.6863, 0.6167]]}}, "notes_on_the_results": {"notes": ["DFT reaches this structure both by itself and after a learned potential has taken the relaxation's first steps. No distortion of lower symmetry was looked for, except any that an order of spins or orbitals brings, so the crystal may be unstable against one.", "Its volume ends 8% smaller than in the measured structure from which it began. The calculation leaves out thermal and zero-point expansion.", "The strongest bonds, judged by their lengths, form separate C₅H₅ON₃ groups, and the shortest contact between those is H–O at 1.88 Å. Between atoms other than H it is O–N at 2.89 Å.", "Another structure of this formula, a measured one (COD 2109006) in space group P-1, made of separate C₅H₅ON₃ molecules whose atoms are bonded differently, lies 8 meV per atom above the crystal.", "No moments survive from a start with parallel spins.", "The band gap is indirect, from Γ to the zone-boundary point k = (0.5, 0, 0). The least direct gap lies at the zone-boundary point k = (0.5, 0, 0). Here k is in the reciprocal axes of the conventional cell."]}, "run_times": {"relaxation_and_ground_state": ["The learned potential PET-MAD, first guess at the structure, which DFT may not use (56 atoms): 35 s on 4 vCPUs (AMD EPYC).", "r²SCAN+rVV10 single point, 2 runs (56 atoms, 18 k-points, spin-polarised): 21 to 29 s each on 16 vCPUs (Intel Xeon).", "r²SCAN+rVV10 relaxation, 5 runs (56 atoms): from 6 s (24 k-points, 2 steps) to 34 s (18 k-points, 15 steps) on 16 vCPUs, summing to 97 s.", "r²SCAN+rVV10 single point with band energies, 3 runs (56 atoms, 24 k-points): from 18 s (bands at 27 k-points) to 30 s (bands at 70 k-points) on 16 vCPUs (Intel Xeon), summing to 69 s.", "Together these used 60 vCPU-minutes."]}}